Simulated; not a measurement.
{"formula": "MnIrZn4", "space_group": "Cmcm", "property": "Bader charges", "method": {"name": "r²SCAN, with Bader's analysis of the density", "program": "our DFT code", "known_error": "In our tests on over 100 crystals, our DFT code's and VASP's mean charges of an element differed by 0.01 e in the median, and by about 0.3 e at most, in perchlorates, where our DFT code's match a calculation with all the electrons."}, "notes": ["A Bader charge is not an oxidation state: in a salt it's usually smaller, and in an alloy it also counts how the atoms share the space.", "Our own script averages the atoms' charges, and gives any maximum of the density on a bond between two like atoms of a non-metal or metalloid to those atoms.", "Electrons between the atoms, as in an electride, count as an atom's unless the density has a maximum there.", "The values leave out spin–orbit coupling.", "The remaining notes are on the crystal's structure and ground state.", "r²SCAN can give a metal moments that are too large, or that the real one lacks, and can choose the wrong order."], "values": {"mean_charges_e": {"Mn": 0.69, "Ir": -1.19, "Zn": 0.13}, "mean_basin_volumes_Å3": {"Mn": 12.0, "Ir": 20.4, "Zn": 12.5}}, "structure": {"cell": {"a": 5.349, "b": 14.614, "c": 4.228}, "sites": [["Mn", "4c", 0, 0.1204, 0.25], ["Ir", "4c", 0, 0.6296, 0.25], ["Zn", "8g", 0.2384, 0.4583, 0.25], ["Zn", "8g", 0.2478, 0.2922, 0.25]], "relaxed_in": "r²SCAN", "starting_structure": "a calculated one from the Alexandria database"}, "ground_state": {"method": "r²SCAN", "program": "our DFT code", "energy_above_hull_meV_per_atom": 7, "magnetic_order": "antiferromagnetic"}, "run_times": {"this_property": ["Our DFT code, r²SCAN single point with Bader charges (24 atoms, 280 k-points, spin-polarised): 4.8 min on 16 vCPUs (Intel Xeon)."]}}